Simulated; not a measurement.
{"formula": "ScHfNb2C4", "space_group": "R3m", "property": "plasma frequency and Fermi velocity", "method": {"name": "r²SCAN", "program": "The DFT code and BoltzTraP2 26.3.1", "known_error": "In our tests on 28 metals, its plasma frequencies missed the measured ones by 13% in the median and were mostly too high, most of all in the magnets Fe and FeSn, at 1.7 and 2.6 times the measured."}, "notes": ["BoltzTraP2 interpolated the bands from 198 irreducible k-points. The sums over the Fermi surface are at 300 K, without spin–orbit coupling. The plasma frequency is Drude's, unscreened. All electrons are taken to have one mean free path λ, which isn't calculated. Correlations that make electrons heavier are left out."], "values": {"plasma_frequency_eV": 3.82, "rms_fermi_velocity_1e5_m_per_s": 4.99, "resistivity_times_mean_free_path_1e-16_ohm_m2": 17.5, "lowest_plasma_frequency_eV": 3.74, "highest_plasma_frequency_eV": 3.97, "resistivity_times_mean_free_path_along_best_axis_1e-16_ohm_m2": 15.8, "resistivity_times_mean_free_path_along_worst_axis_1e-16_ohm_m2": 18.4}, "structure": {"cell": {"a": 3.22, "c": 31.653}, "sites": [["Sc", "3a", 0, 0, 0], ["Hf", "3a", 0, 0, 0.25], ["Nb", "3a", 0, 0, 0.4983], ["Nb", "3a", 0, 0, 0.7501], ["C", "3a", 0, 0, 0.1246], ["C", "3a", 0, 0, 0.3784], ["C", "3a", 0, 0, 0.6228], ["C", "3a", 0, 0, 0.8714]], "relaxed_in": "r²SCAN", "starting_structure": "a calculated one, made by putting other elements into a structure from the Materials Project or the Crystallography Open Database and relaxing it with the learned potential PET-OMat"}, "ground_state": {"method": "r²SCAN", "program": "dft", "energy_above_hull_meV_per_atom": 44, "magnetic_order": "none"}, "notes_on_the_results": {"notes": ["The plasma frequency is 3.74 eV in the ab plane and 3.97 along c, with a root mean square of 3.82. On their own k-mesh, these sums have 0.27 states per eV and atom at the Fermi level.", "The resistivity times λ is 18.4 × 10⁻¹⁶ Ω m² in the ab plane and 15.8 along c, with a harmonic mean of 17.5."]}, "run_times": {"this_property": ["r²SCAN single point with band energies, 2 runs (8 atoms, 432 k-points): 16 s (bands at 88 k-points) and 24 s (bands at 198 k-points) on 4 vCPUs (AMD EPYC).", "r²SCAN single point with band energies (8 atoms, 432 k-points, bands at 320 k-points): 12 s on 16 vCPUs (AMD EPYC).", "BoltzTraP2, band interpolation and Boltzmann transport, 2 runs (8 atoms, 5 bands): 4 s (88 irreducible k-points) and 4 s (198 irreducible k-points) on 4 vCPUs (AMD EPYC).", "Together these used 6.4 vCPU-minutes."]}}